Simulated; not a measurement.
{"material": "amorphous SiO₂/largely crystalline HfO₂ with an oxide layer of 50% B and 50% Sc, at 10.9×10¹⁴ cations/cm²", "family": "thinner and thicker dipole layers between amorphous silica and largely crystalline hafnia", "design": {"dopant": "Sc", "codopant": "B", "share": 50, "cations": 12}, "added_cations_1e14_per_cm2": {"B": 5.44, "Sc": 5.44}, "method": "Learned potentials made this structure. NEP89 quenched the two films, and PET-MAD relaxed them, and then, with every mass set to 25 u, melted the middle of the stack at 5000 K, held it at 3200 K for 4.5 ps, cooled it to 1400 K in 9 ps and then to 100 K, and relaxed it. r²SCAN at 500 eV (PAW, Γ point, dipole correction) then relaxed it for up to 12 steps, towards 0.12 eV/Å. Atoms tagged 0 stayed where the potentials put them, and those tagged 2 moved as one body. The undoped stacks' and crystalline oxides' values were calculated beforehand in the DFT code, with the same PAW files. A threshold shift is the vacuum step of a blank, which is the same stack with a layer of HfO₂, less this stack's. The blank's layer has as many cations as this one. What HSE06 adds to the blank is taken from a blank with eight. No cell was tested for whether bonds still join the silica to the hafnia.", "check_against_measurements": "At this dose the method failed its check. With La, Al and Y, mean shifts from the blank were 0.37 V off, where predicting no shift gives 0.29, though the three came out in the measured order. From the stack with no layer, which wasn't the check's zero, they were 0.20 V off. The measured values were interpolated or scaled from other doses, and the other elements and quantities are unchecked at this one. No measured shift was compared for B. Measured with Sc alone, in other stacks: −0.05 V for a whole film of its oxide, with fixed charge taken out (Adachi et al., ECS Transactions 11(4), 157, 2007).", "limits": "There is no silicon channel, gate metal or fixed charge, and the layer was put at the interface by hand. The potentials have no explicit long-range electrostatics. PET-MAD's energies favour large dipoles more than r²SCAN's do, so it probably exaggerates differences between layers. The slab's free faces can set its gap. The melt's height is fixed by an assumed volume for each oxide, which the added thickness mostly repeats.", "note": "This is one small glass. Its step scatters from glass to glass by 0.6 to 1.2 V, depending on the layer, so only the mean of many is a prediction. A state's shares are as the DFT code divides it among the atoms, and another division would give other shares.", "zero_of_the_shifts": "The blank only adds HfO₂ to HfO₂, which should shift nothing, yet its vacuum step lies 0.41 ± 0.05 V from that of the stack with no layer, for an unknown cause. So the zero of these shifts is unsure by about that much, and those from the blank were mostly more negative than the measured ones. This layer's mean shift is negative from the blank and positive from the stack with no layer, so the calculation doesn't show which way it moves a threshold.", "threshold_shift_of_all_cells_V": {"mean": -0.246, "standard_error": 0.081, "cells": 127, "mean_from_the_stack_with_no_layer": 0.161}, "r2SCAN": {"vacuum_step_hafnia_less_silica_eV": -0.835, "slab_gap_eV": 4.05, "highest_filled_state_shares": {"O": 0.95, "Si": 0.0, "Hf": 0.05, "Sc": 0.0, "B": 0.0}, "lowest_empty_state_shares": {"O": 0.21, "Si": 0.02, "Hf": 0.02, "Sc": 0.73, "B": 0.02}, "threshold_shift_V": -0.714, "largest_force_left_eV_per_angstrom": 0.11, "dopants": {"B": {"effective_coordination_number": 2.98, "oxygen_bond_angstrom": 1.377, "share_of_its_oxygens_on_Si": 0.22, "share_of_its_oxygens_on_Hf": 0.5}, "Sc": {"effective_coordination_number": 4.58, "oxygen_bond_angstrom": 2.065, "share_of_its_oxygens_on_Si": 0.29, "share_of_its_oxygens_on_Hf": 0.54}}, "Si_O_Si_bridges": 41, "oxygens_on_one_Si": 14, "O_O_bonds": 0}, "structure_from_the_learned_potentials": {"cell_angstrom": [10.5, 10.5, 30.0], "elements": "O Si O Si O O O Si O O Si Si O O Si Si O Si O Si O O O O O O Si O O Si Si O Si O O O O O O O O O Si O Si Si Si Si O O O O O O O O Si Si O O O O Si Si O O Si O O O O Si O O Hf O Hf O O O O O O O Hf Hf O Hf O O O O O O O O O O O Hf O Hf O O O Hf Hf O Hf O Hf O O O O Hf O O O O O Hf Hf Hf O Hf O Hf O O O O O Hf Hf O Hf Hf Hf O Hf O Hf O O O Sc O O O Sc O O O O B O B O Sc O B Sc O O B O Sc O O Sc B B O", "tags": "100110101110011100010110001110011100100000011001011110001000101100111110121121111111111222122111222222212111222122212121222111112221211222211122111111111111111111111111111111", "positions_angstrom": [[7.433, 3.108, 11.951], [8.084, 5.656, 6.738], [2.458, 1.23, 7.935], [10.429, 9.904, 17.102], [4.013, 6.111, 10.074], [4.621, 7.228, 5.643], [2.538, 3.16, 9.928], [8.967, 0.831, 7.323], [3.886, 7.054, 12.582], [5.987, 7.78, 10.456], [3.096, 3.39, 11.405], [7.81, 8.662, 6.94], [7.625, 8.585, 8.573], [8.476, 7.151, 10.663], [3.09, 6.303, 11.421], [6.511, 9.092, 9.646], [8.011, 5.58, 8.367], [2.859, 3.557, 5.905], [8.404, 7.239, 6.411], [9.303, 5.507, 14.77], [5.014, 1.647, 7.381], [0.143, 6.42, 14.719], [10.056, 10.344, 18.668], [6.356, 9.006, 6.308], [0.539, 3.223, 8.103], [4.599, 8.04, 8.107], [6.014, 2.61, 11.359], [9.08, 4.678, 10.62], [6.792, 5.518, 11.693], [5.016, 5.669, 6.057], [3.93, 6.607, 8.533], [6.98, 9.96, 10.95], [1.245, 7.382, 9.378], [2.568, 4.82, 11.93], [9.648, 1.973, 6.374], [4.716, 5.544, 7.635], [1.298, 0.832, 10.487], [10.43, 6.488, 9.091], [6.643, 5.344, 5.973], [5.637, 10.237, 8.896], [2.336, 6.854, 8.291], [2.965, 3.714, 7.517], [6.07, 1.26, 8.528], [8.884, 5.037, 13.264], [7.066, 7.097, 11.481], [10.417, 3.417, 6.584], [4.815, 8.59, 6.577], [9.438, 10.264, 12.676], [9.85, 0.458, 8.617], [9.688, 9.937, 11.089], [5.272, 9.678, 13.328], [2.68, 1.988, 12.172], [1.779, 7.124, 10.891], [3.967, 4.629, 5.31], [7.546, 1.38, 7.881], [0.984, 8.976, 9.182], [6.457, 10.298, 12.437], [3.644, 0.997, 6.792], [3.87, 9.921, 6.362], [9.304, 4.615, 6.354], [4.708, 3.513, 11.538], [1.226, 3.705, 5.602], [9.0, 5.978, 9.629], [8.113, 4.575, 11.926], [8.76, 9.914, 6.535], [3.258, 1.998, 5.546], [0.204, 10.277, 9.833], [7.053, 7.755, 12.976], [6.076, 2.214, 9.812], [8.154, 6.466, 15.464], [7.886, 10.488, 13.211], [2.073, 2.758, 8.469], [10.196, 7.788, 19.057], [3.168, 8.991, 22.868], [8.179, 3.508, 19.261], [8.424, 7.672, 20.925], [1.415, 7.877, 23.153], [1.192, 7.738, 21.119], [4.971, 3.166, 14.547], [4.173, 1.997, 17.235], [1.285, 5.472, 19.495], [1.654, 2.55, 20.873], [4.84, 2.239, 20.984], [9.998, 2.449, 19.256], [3.215, 1.078, 20.671], [2.835, 6.119, 18.032], [4.827, 10.191, 20.764], [10.166, 10.464, 24.256], [8.415, 4.062, 24.682], [4.914, 4.061, 24.69], [2.233, 10.195, 12.384], [8.417, 1.256, 24.631], [1.418, 9.316, 24.68], [4.514, 9.565, 16.986], [5.321, 7.534, 20.676], [8.698, 5.079, 20.558], [10.165, 8.992, 22.867], [8.414, 9.314, 24.682], [4.915, 6.504, 24.632], [3.167, 5.211, 24.258], [10.163, 1.214, 22.671], [3.168, 10.461, 24.259], [1.412, 6.506, 24.625], [8.256, 2.34, 21.037], [1.412, 1.257, 24.628], [10.009, 1.025, 20.598], [10.279, 6.397, 20.522], [8.222, 2.846, 17.134], [6.666, 10.462, 24.258], [3.168, 3.742, 22.867], [8.414, 2.626, 23.156], [8.406, 10.31, 20.651], [6.662, 3.743, 22.869], [3.167, 1.215, 22.676], [4.916, 9.313, 24.685], [1.385, 8.942, 19.542], [6.66, 6.465, 22.676], [6.579, 9.853, 18.94], [6.663, 8.993, 22.866], [6.626, 4.884, 18.997], [10.165, 6.464, 22.672], [8.414, 7.877, 23.156], [6.664, 5.211, 24.26], [1.274, 10.04, 14.119], [6.666, 2.059, 18.935], [8.406, 8.9, 19.14], [6.275, 8.632, 15.637], [4.799, 8.8, 19.193], [1.418, 4.064, 24.682], [3.167, 6.465, 22.674], [4.919, 1.256, 24.634], [1.86, 6.411, 16.386], [8.417, 6.503, 24.626], [2.742, 0.251, 16.992], [6.916, 6.312, 20.422], [10.167, 3.74, 22.867], [4.916, 7.875, 23.157], [1.417, 2.626, 23.155], [10.166, 5.212, 24.255], [1.29, 10.495, 20.801], [6.522, 0.876, 20.545], [4.709, 6.717, 17.734], [4.915, 2.625, 23.159], [6.664, 1.217, 22.674], [9.49, 4.124, 15.574], [9.84, 9.014, 13.694], [1.129, 3.517, 19.172], [1.389, 9.17, 17.437], [5.726, 1.295, 12.299], [7.263, 7.316, 18.622], [5.177, 7.519, 13.909], [5.98, 4.157, 16.408], [9.082, 9.111, 16.69], [3.075, 4.063, 18.067], [2.01, 2.014, 17.942], [3.167, 2.762, 17.708], [10.475, 0.862, 13.198], [5.364, 4.346, 15.156], [2.983, 0.459, 14.997], [4.601, 1.246, 14.13], [3.134, 10.291, 19.012], [9.126, 3.845, 16.859], [6.437, 6.03, 17.168], [0.598, 0.407, 16.022], [5.895, 0.544, 15.708], [1.248, 7.018, 15.308], [9.545, 4.555, 17.944], [8.236, 8.407, 14.89], [2.953, 7.764, 19.174], [5.283, 5.668, 14.795], [6.262, 2.221, 16.97], [2.022, 0.824, 11.669], [5.588, 9.736, 16.114], [1.707, 8.207, 14.828]]}, "structure_after_r2SCAN": {"cell_angstrom": [10.5, 10.5, 30.0], "elements": "O Si O Si O O O Si O O Si Si O O Si Si O Si O Si O O O O O O Si O O Si Si O Si O O O O O O O O O Si O Si Si Si Si O O O O O O O O Si Si O O O O Si Si O O Si O O O O Si O O Hf O Hf O O O O O O O Hf Hf O Hf O O O O O O O O O O O Hf O Hf O O O Hf Hf O Hf O Hf O O O O Hf O O O O O Hf Hf Hf O Hf O Hf O O O O O Hf Hf O Hf Hf Hf O Hf O Hf O O O Sc O O O Sc O O O O B O B O Sc O B Sc O O B O Sc O O Sc B B O", "tags": "100110101110011100010110001110011100100000011001011110001000101100111110121121111111111222122111222222212111222122212121222111112221211222211122111111111111111111111111111111", "positions_angstrom": [[7.446, 3.012, 11.905], [8.084, 5.656, 6.738], [2.458, 1.23, 7.935], [10.426, 9.625, 16.93], [3.995, 6.054, 10.054], [4.621, 7.228, 5.643], [2.564, 3.127, 9.922], [8.967, 0.831, 7.323], [3.888, 6.969, 12.537], [5.966, 7.721, 10.397], [3.092, 3.336, 11.414], [7.81, 8.662, 6.94], [7.625, 8.585, 8.573], [8.466, 7.087, 10.649], [3.065, 6.237, 11.392], [6.488, 9.057, 9.623], [8.011, 5.58, 8.367], [2.859, 3.557, 5.905], [8.404, 7.239, 6.411], [9.342, 5.312, 14.653], [5.014, 1.647, 7.381], [0.168, 6.233, 14.583], [10.061, 10.05, 18.49], [6.356, 9.006, 6.308], [0.539, 3.223, 8.103], [4.599, 8.04, 8.107], [6.003, 2.544, 11.36], [9.103, 4.599, 10.534], [6.789, 5.402, 11.56], [5.016, 5.669, 6.057], [3.93, 6.607, 8.533], [6.998, 9.875, 10.931], [1.243, 7.382, 9.375], [2.543, 4.762, 11.923], [9.648, 1.973, 6.374], [4.716, 5.544, 7.635], [1.247, 0.846, 10.461], [10.43, 6.488, 9.091], [6.643, 5.344, 5.973], [5.637, 10.237, 8.896], [2.336, 6.854, 8.291], [2.965, 3.714, 7.517], [6.07, 1.26, 8.528], [8.9, 4.929, 13.14], [7.03, 6.993, 11.403], [10.417, 3.417, 6.584], [4.815, 8.59, 6.577], [9.424, 10.122, 12.625], [9.85, 0.458, 8.617], [9.663, 9.86, 11.032], [5.245, 9.553, 13.234], [2.663, 1.923, 12.155], [1.768, 7.09, 10.883], [3.967, 4.629, 5.31], [7.546, 1.38, 7.881], [0.984, 8.976, 9.182], [6.455, 10.194, 12.406], [3.644, 0.997, 6.792], [3.87, 9.921, 6.362], [9.304, 4.615, 6.354], [4.7, 3.444, 11.566], [1.226, 3.705, 5.602], [9.016, 5.942, 9.611], [8.119, 4.476, 11.822], [8.76, 9.914, 6.535], [3.258, 1.998, 5.546], [0.187, 10.261, 9.816], [7.015, 7.595, 12.915], [6.048, 2.216, 9.799], [8.181, 6.238, 15.359], [7.883, 10.333, 13.192], [2.073, 2.758, 8.469], [10.166, 7.486, 18.834], [3.136, 8.648, 22.638], [8.172, 3.209, 19.062], [8.399, 7.352, 20.708], [1.384, 7.533, 22.924], [1.162, 7.396, 20.89], [4.891, 3.003, 14.398], [4.179, 1.721, 17.042], [1.274, 5.178, 19.273], [1.599, 2.22, 20.654], [4.815, 1.92, 20.75], [9.983, 2.145, 19.031], [3.19, 0.768, 20.45], [2.847, 5.833, 17.843], [4.801, 9.876, 20.549], [10.135, 10.12, 24.026], [8.383, 3.718, 24.452], [4.882, 3.717, 24.46], [2.253, 10.108, 12.242], [8.386, 0.912, 24.401], [1.387, 8.972, 24.45], [4.492, 9.311, 16.771], [5.292, 7.211, 20.462], [8.671, 4.761, 20.352], [10.134, 8.648, 22.637], [8.383, 8.97, 24.452], [4.884, 6.16, 24.403], [3.136, 4.868, 24.028], [10.131, 0.87, 22.442], [3.136, 10.117, 24.029], [1.381, 6.162, 24.395], [8.232, 2.019, 20.808], [1.38, 0.913, 24.399], [10.005, 0.719, 20.376], [10.244, 6.087, 20.29], [8.237, 2.596, 16.913], [6.635, 10.118, 24.029], [3.137, 3.398, 22.638], [8.383, 2.282, 22.926], [8.391, 10.0, 20.439], [6.63, 3.399, 22.639], [3.136, 0.871, 22.446], [4.885, 8.969, 24.456], [1.359, 8.621, 19.349], [6.629, 6.122, 22.447], [6.554, 9.553, 18.726], [6.632, 8.649, 22.636], [6.617, 4.585, 18.781], [10.134, 6.12, 22.442], [8.383, 7.533, 22.926], [6.633, 4.867, 24.03], [1.299, 9.822, 13.969], [6.667, 1.764, 18.72], [8.387, 8.601, 18.94], [6.299, 8.423, 15.504], [4.785, 8.476, 18.992], [1.387, 3.72, 24.452], [3.136, 6.121, 22.445], [4.888, 0.912, 24.405], [1.949, 6.169, 16.165], [8.386, 6.159, 24.396], [2.72, -0.029, 16.841], [6.89, 5.995, 20.215], [10.135, 3.396, 22.637], [4.884, 7.531, 22.927], [1.386, 2.282, 22.925], [10.135, 4.868, 24.025], [1.272, 10.167, 20.604], [6.503, 0.556, 20.319], [4.71, 6.464, 17.55], [4.883, 2.281, 22.929], [6.633, 0.873, 22.445], [9.543, 3.898, 15.395], [9.835, 8.817, 13.553], [1.101, 3.23, 18.948], [1.365, 8.856, 17.236], [5.748, 1.199, 12.262], [7.241, 7.022, 18.422], [5.168, 7.358, 13.883], [6.008, 3.906, 16.228], [9.062, 8.872, 16.513], [3.103, 3.794, 17.867], [2.025, 1.738, 17.779], [3.184, 2.492, 17.523], [10.481, 0.69, 13.157], [5.345, 4.146, 15.02], [2.966, 0.231, 14.852], [4.532, 1.084, 14.016], [3.105, 9.968, 18.808], [9.155, 3.589, 16.669], [6.442, 5.782, 16.968], [0.602, 0.148, 15.874], [5.89, 0.324, 15.547], [1.311, 6.799, 15.122], [9.578, 4.272, 17.77], [8.244, 8.176, 14.735], [2.937, 7.461, 18.988], [5.284, 5.488, 14.71], [6.275, 1.974, 16.782], [2.007, 0.779, 11.611], [5.592, 9.522, 15.954], [1.772, 7.98, 14.617]]}, "run_times": ["melt and quench of 2 cells with the learned potential PET-MAD, 64 runs (174 atoms): 3,039 to 5,379 s each on 4 vCPUs (AMD EPYC).", "r²SCAN relaxation, 127 runs (174 atoms): 98 to 826 s each on 16 vCPUs (AMD EPYC, Intel Xeon).", "HSE06 single point, 4 runs (174 atoms): 584 to 919 s each on 16 vCPUs (AMD EPYC, Intel Xeon)."]}